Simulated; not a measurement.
{"formula": "AgZn5Al6", "space_group": "Cmmm", "property": "plasma frequency and Fermi velocity", "method": {"name": "r²SCAN", "program": "The DFT code and BoltzTraP2 26.3.1", "known_error": "In our tests on 28 metals, its plasma frequencies missed the measured ones by 13% in the median and were mostly too high, most of all in the magnets Fe and FeSn, at 1.7 and 2.6 times the measured."}, "notes": ["BoltzTraP2 interpolated the bands from 10080 irreducible k-points. The sums over the Fermi surface are at 300 K, without spin–orbit coupling. The plasma frequency is Drude's, unscreened. All electrons are taken to have one mean free path λ, which isn't calculated. Correlations that make electrons heavier are left out."], "values": {"plasma_frequency_eV": 9.89, "rms_fermi_velocity_1e5_m_per_s": 14.0, "resistivity_times_mean_free_path_1e-16_ohm_m2": 7.37, "lowest_plasma_frequency_eV": 9.48, "highest_plasma_frequency_eV": 10.56, "resistivity_times_mean_free_path_along_best_axis_1e-16_ohm_m2": 6.54, "resistivity_times_mean_free_path_along_worst_axis_1e-16_ohm_m2": 8.0}, "structure": {"cell": {"a": 3.98, "b": 11.969, "c": 7.845}, "sites": [["Ag", "2a", 0, 0, 0], ["Zn", "2d", 0, 0, 0.5], ["Zn", "4i", 0, 0.3313, 0], ["Zn", "4j", 0, 0.3338, 0.5], ["Al", "4l", 0, 0.5, 0.2538], ["Al", "8n", 0, 0.1677, 0.2501]], "relaxed_in": "r²SCAN", "starting_structure": "a calculated one from the Alexandria database"}, "ground_state": {"method": "r²SCAN", "program": "dft", "energy_above_hull_meV_per_atom": 63, "magnetic_order": "none"}, "notes_on_the_results": {"notes": ["The plasma frequency is 10.56 eV along a, 9.59 along b and 9.48 along c, with a root mean square of 9.89. On their own k-mesh, these sums have 0.30 states per eV and atom at the Fermi level.", "The resistivity times λ is 6.54 × 10⁻¹⁶ Ω m² along a, 7.73 along b and 8.00 along c, with a harmonic mean of 7.37.", "The remaining notes are on the crystal's structure and ground state.", "The crystal's relaxation began in space group C2/m with 12 atoms in the primitive cell, and ended within 0.03 Å of the higher symmetry of space group Cmmm."]}, "run_times": {"this_property": ["r²SCAN single point with band energies, 25 runs (12 atoms, 240 k-points): from 8 s (bands at 81 k-points) to 24 s (bands at 917 k-points) on 16 vCPUs (AMD EPYC), summing to 7.0 min.", "BoltzTraP2, band interpolation and Boltzmann transport, 4 runs (12 atoms): from 16 s (10 bands, 201 irreducible k-points) to 22 s (11 bands, 1,254 irreducible k-points) on 4 vCPUs (AMD EPYC), summing to 74 s.", "BoltzTraP2, band interpolation and Boltzmann transport, 2 runs (12 atoms, 11 bands): 49 s (3,474 irreducible k-points) and 7.5 min (10,080 irreducible k-points) on 32 vCPUs (AMD EPYC).", "Together these used 6.4 vCPU-hours."]}}